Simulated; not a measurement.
{"formula": "Cs4Mg3H10", "space_group": "Cmce", "property": "point defect", "of": {"defect": "Tb on Mg's site", "site": ["Mg", "8f", 0, 0.1168, 0.8441]}, "method": {"name": "HSE06 supercell at one k-point, with the atoms held where r²SCAN left them after a search in PBEsol, and corrected for its size, with the 4f electrons of Tb held in the core, as many as Tb³⁺ has", "program": "VASP 6.6.1, with our DFT code for the band gap and the permittivities, and pydefect 0.10.1 for the correction", "known_error": "This sort of defect wasn't checked systematically, but donors' levels deeper than 0.1 eV were 0.3 eV from measured ones on average, and anion vacancies' 0.5 eV; any level at which the 4f shell of Tb gains or loses an electron is missing, and so is any charge that needs one."}, "notes": ["The 4f electrons of Tb are held in the core, so any band edge, level or trapping that they would bring is left out.", "Each charge's spin was chosen at a k-point that splits degenerate levels, and in PBEsol unless another came close there, so a higher one may be the true one. Only the nearest neighbours are listed, so longer bonds may be left out.", "The remaining notes are on the crystal's structure and ground state.", "The measured crystal that matches it was made under high pressure, and may be only metastable at normal pressure.", "The gap in r²SCAN is typically 20 to 30% too narrow, by our tests."], "caution": "Some of these results are doubtful; see the notes after them.", "values": {"host_band_gap_eV": 4.27, "stable_charges": [1, 0, -1], "transition_levels": [{"charges": "+1/0", "above_valence_band_eV": 3.02, "below_conduction_band_eV": 1.25}, {"charges": "0/-1", "above_valence_band_eV": 4.04, "below_conduction_band_eV": 0.23}]}, "structure": {"cell": {"a": 6.236, "b": 14.729, "c": 13.708}, "sites": [["Cs", "8f", 0, 0.0464, 0.3609], ["Cs", "8f", 0, 0.2459, 0.1056], ["Mg", "4a", 0, 0, 0], ["Mg", "8f", 0, 0.1168, 0.8441], ["H", "8e", 0.25, 0.3918, 0.25], ["H", "8f", 0, 0.0235, 0.1416], ["H", "8f", 0, 0.2553, 0.3535], ["H", "16g", 0.2056, 0.0945, 0.9603]], "relaxed_in": "r²SCAN", "starting_structure": "a measured one, of the deuterated compound, from the Crystallography Open Database"}, "ground_state": {"method": "r²SCAN", "program": "our DFT code", "energy_above_hull_meV_per_atom": 0, "magnetic_order": "none"}, "notes_on_the_results": {"notes": ["Charges from +1 to −3 were calculated, in a supercell of 102 atoms whose images lie 11.9 Å apart. There, at one mean-value k-point, away from Γ, VASP relaxed 24 defect structures with PBEsol, and then, with r²SCAN, the best at each charge that the defect held. A relaxation stops, often at its first step in the second functional, once it is predicted to gain under 4 meV more in the first or 8 meV in the second, and that gain is counted. One that runs out of steps may have up to 50 meV left. The size correction (after Kumagai and Oba) uses a static permittivity of 7.1 to 9.8 by axis. Of two sites it is on the one that is lowest at a charge of +1, by 0.78 eV in PBEsol. Its other charges were started only there, and on another site its levels may differ.", "VASP then ran HSE06 on four of the defect's structures and on the perfect cell, with the atoms held. Those are the states that were stable in r²SCAN or might become so, and the hybrid hasn't tested any other charge. The valence-band top is the perfect cell's highest level, moved by r²SCAN's step from its k-point to the true top, and the gap of 4.3 eV is HSE06's by our DFT code.", "As the Fermi level rises through the gap, the defect's charge goes from +1 to 0, then −1. (+1/0) lies 3.02 eV above the valence-band top and 1.25 eV below the conduction-band bottom. (0/−1) lies 4.04 eV above the valence-band top and 0.23 eV below the conduction-band bottom.", "Counting from the valence-band top, the study from r²SCAN's energies, in the same gap, has (+1/0) at 2.99 eV; (0/−1) at 4.07 eV.", "At a charge of +1, it has 6 H at 2.11 to 2.17 Å, where Mg had 6 H at 1.89 to 2.08 Å. At a charge of 0, with one unpaired electron and 80% of the atoms' spin on one Tb, it has 6 H at 2.09 to 2.29 Å, where Mg had 6 H at 1.89 to 2.08 Å, and one H atom has moved 0.9 Å off its site. At a charge of −1, with two unpaired electrons and 77% of the atoms' spin on one Tb, it has 6 H at 2.13 to 2.35 Å, where Mg had 6 H at 1.89 to 2.08 Å, and one H atom has moved 0.9 Å off its site.", "HSE06 often makes so wide a gap too narrow, by a few tenths of an eV or, in the widest, by over 2 eV, so levels may lie further from one edge or both than is given, and one just inside the true gap may be missed."]}, "run_times": {"this_property": ["Our DFT code, r²SCAN single point (34 atoms, 16 k-points): 19 s on 4 vCPUs (Intel Xeon).", "Our DFT code, HSE06 single point with band energies (34 atoms, 12 k-points, bands at 2 k-points): 2.5 min on 16 vCPUs (AMD EPYC).", "Our DFT code, r²SCAN single point with band energies (34 atoms, 40 k-points, bands at 4 k-points): 7 s on 16 vCPUs (AMD EPYC).", "Our DFT code, r²SCAN DFPT Γ-point phonons, permittivity and Born charges with their ground state (34 atoms, 16 k-points, further k-points of its own for the field's response): 74 s on 16 vCPUs (AMD EPYC).", "pydefect, finite-size charge corrections, 28 runs: 2 to 3 s each on 4 vCPUs, summing to 62 s.", "Its runs, timed or not, include those on the perfect crystal, and the semilocal search for the defect's structures."]}}